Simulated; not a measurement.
{"formula": "Li2Ni(PO4)2", "space_group": "Cm", "property": "relaxed structure and formation energy", "method": {"name": "r²SCAN+U (U = 2.4 eV on Ni)", "program": "dft", "known_error": "On oxides and halides with a U in our tests, it missed measured formation enthalpies by 0.03 eV per atom and volumes by 1% on average. Its competing phases and elements may have used any of our builds. Put on one zero, their energies agreed within 0.13 meV per atom in nine of ten, but about one magnetic run in fifty ended in another state."}, "notes": ["DFT took every step of the relaxation. No distortion of lower symmetry was looked for, except any that an order of spins or orbitals brings, so the crystal may be unstable against one.", "The hull is built from a list of measured and predicted phases of these elements, in the same method. Most of those were relaxed by a learned potential and then loosely by DFT, which in a few left the potential's cell as it was.", "The energies of the metals with a U, and of O₂, F₂ and Cl₂, each have a shift that is fitted to measured formation enthalpies.", "A label such as Li1 counts that element's sites, in the structure's order.", "The formation energy is relative to bcc Li, Ni's fitted energy, black P (measured enthalpies usually start from red P or else from white P, which lies higher) and O₂'s fitted energy.", "r²SCAN+U can choose the wrong magnetic order, or give one to a crystal that really has none."], "caution": "Some of these results are doubtful; see the notes after them.", "structure": {"cell": {"a": 8.284, "b": 5.326, "c": 6.186, "beta": 90.86}, "sites": [["Li", "2a", 0, 0, 0], ["Li", "2a", 0.3195, 0, 0.7548], ["Ni", "2a", 0.3257, 0, 0.2652], ["P", "2a", 0.6874, 0, 0.0144], ["P", "2a", 0.9748, 0, 0.4934], ["O", "2a", 0.0728, 0, 0.7047], ["O", "2a", 0.0829, 0, 0.2957], ["O", "2a", 0.5591, 0, 0.1913], ["O", "2a", 0.5629, 0, 0.8271], ["O", "4b", 0.2955, 0.2679, 0.0178], ["O", "4b", 0.3629, 0.2671, 0.4933]], "relaxed_in": "r²SCAN+U (U = 2.4 eV on Ni)", "before_relaxation": {"source": "a calculated one from the Alexandria database", "space_group": "Cm", "cell": {"a": 8.424, "b": 5.368, "c": 6.305, "beta": 90.53}, "sites": [["Li", "2a", 0, 0, 0], ["Li", "2a", 0.321, 0, 0.748], ["Ni", "2a", 0.3248, 0, 0.2633], ["P", "2a", 0.6882, 0, 0.0139], ["P", "2a", 0.9743, 0, 0.496], ["O", "2a", 0.0727, 0, 0.7037], ["O", "2a", 0.0827, 0, 0.2985], ["O", "2a", 0.5597, 0, 0.1885], ["O", "2a", 0.5662, 0, 0.8275], ["O", "4b", 0.2952, 0.2679, 0.0178], ["O", "4b", 0.3654, 0.2661, 0.4939]]}}, "values": {"formation_energy_eV_per_atom": -2.038, "energy_above_hull_meV_per_atom": 167, "band_gap_eV": 0.0, "states_at_fermi_level_per_eV_per_atom": 0.25, "unenhanced_sommerfeld_coefficient_mJ_per_K2_per_mol_of_atoms": 0.59, "density_g_per_cm3": 3.2, "volume_Å3_per_atom": 10.49, "magnetic_order": "ferromagnetic", "kind_of_order_is_decided_in_this_method": false, "net_moment_μB_per_formula_unit": 4.0, "dimensions_of_bonding": 3, "is_polar": true, "nearest_neighbours_Å": {"P–O": 1.53, "Li–O": 1.93, "Ni–O": 1.99}, "neighbours": {"Li1": "4 O (1 at 1.93, 1 at 1.94 and 2 at 2.10 Å) [LiO₄, with angles of 72, 103, 108 and 141°; 2 more O at 2.83 Å]", "Li2": "6 O (2 at 2.06, 2 at 2.18 and 2 at 2.19 Å) [LiO₆ octahedron, angles 81 to 98°]", "Ni": "6 O (1 at 1.99, 3 at 2.02 and 2 at 2.10 Å) [NiO₆ octahedron, angles 85 to 94°]", "P1 and P2": "4 O at 1.53 to 1.55 Å", "O1": "1 P at 1.53 Å and 2 Li at 1.93 and 2.06 Å", "O2": "1 P at 1.53 Å, 1 Li at 1.94 Å and 1 Ni at 2.02 Å", "O3": "1 P at 1.54 Å and 1 Ni at 1.99 Å (P–O–Ni 148°)", "O4": "1 P at 1.54 Å and 1 Li at 2.06 Å", "O5": "1 P at 1.53 Å, 2 Li at 2.10 and 2.18 Å and 1 Ni at 2.10 Å", "O6": "1 P at 1.55 Å, 1 Ni at 2.02 Å and 1 Li at 2.19 Å"}, "shortest_distances_of_other_pairs_Å": {"Li–Ni": 3.03, "Li–Li": 3.07}, "lowest_mixture_of_other_formulas": [{"formula": "Li2Ni3(P2O7)2", "space_group": "P2_1/c", "share_of_atoms": 0.59, "formation_energy_eV_per_atom": -2.257, "structure_is_from": "the Materials Project"}, {"formula": "Li4P2O7", "space_group": "P2_1/c", "share_of_atoms": 0.333, "formation_energy_eV_per_atom": -2.622, "structure_is_from": "the Materials Project"}, {"formula": "O2", "share_of_atoms": 0.077}], "energy_above_that_mixture_meV_per_atom": 167, "lower_form_from_a_second_start": {"space_group": "Cm", "cell": {"a": 7.932, "b": 5.257, "c": 6.251, "beta": 90.37}, "sites": [["Li", "2a", 0, 0, 0], ["Li", "2a", 0.3248, 0, 0.7411], ["Ni", "2a", 0.3217, 0, 0.2621], ["P", "2a", 0.6716, 0, 0.0238], ["P", "2a", 0.9634, 0, 0.4958], ["O", "2a", 0.0622, 0, 0.7068], ["O", "2a", 0.0786, 0, 0.2987], ["O", "2a", 0.5592, 0, 0.2213], ["O", "2a", 0.5705, 0, 0.8171], ["O", "4b", 0.2894, 0.2636, 0.0285], ["O", "4b", 0.3501, 0.2618, 0.4896]]}}, "notes_on_the_results": {"notes": ["The states at the Fermi level are averaged over about 0.1 eV. Its bands overlap so little that this average may be what gives it most of them, so they and the Sommerfeld coefficient are only rough.", "A second start reached a lower form with another magnetic state, so the kind of order isn't decided.", "Through its 4 O, Li1 shares an edge with 1 P, and corners with 3 Li (Li–O–Li 100 to 105°), 3 Ni and 2 P. Through its 6 O, Li2 shares edges with 2 Ni, and corners with 3 Li (Li–O–Li 100 to 105°) and 6 P. Through its 6 O, Ni shares edges with 2 Li, and corners with 3 Li and 6 P. Through its 4 O, P1 shares an edge with 1 Li, and corners with 3 Li and 3 Ni. Through its 4 O, P2 shares corners with 5 Li and 3 Ni.", "Started from a learned potential's guess instead, DFT relaxes the crystal into another form, with space group Cm and 10.03 Å³ per atom, which is 4 meV per atom lower. That form is ferrimagnetic, with moments of up to 1.30 μB within atomic spheres.", "Neighbours in that form: Li1 has 6 O (4 at 1.90 to 2.09 and 2 at 2.69 Å) [4 more O at 2.92 to 3.01 Å]. Li2 has 6 O at 2.00 to 2.29 Å [LiO₆ octahedron, uneven bonds, angles 75 to 102°]. Ni has 6 O at 1.90 to 2.03 Å [NiO₆ octahedron, angles 86 to 93°]. P1 and P2 have 4 O at 1.52 to 1.55 Å. O1 has 1 P at 1.53 Å and 2 Li at 1.90 and 2.09 Å. O2 and O6 have 1 P at 1.54 Å, 1 Ni at 1.94 to 1.99 Å and 1 Li at 1.96 to 2.10 Å. O3 has 1 P at 1.53 Å and 1 Ni at 1.90 Å (P–O–Ni 134°). O4 has 1 P at 1.52 Å and 1 Li at 2.00 Å. O5 has 1 P at 1.55 Å, 1 Ni at 2.03 Å and 3 Li (1 at 2.09, 1 at 2.29 and 1 at 2.69 Å). The shortest Li–P distance is 2.61 Å, Li–Ni 2.99 Å and Li–Li 3.05 Å.", "The other values and the later notes are of the crystal, and not of that form.", "Another structure of this formula, one from the Materials Project in space group Cm too, lies 4 meV per atom below the crystal, which counts as a tie, and its volume is about 4% smaller.", "The magnetic order is undecided, since the lowest states are too close to rank with confidence.", "Occupations of the d shells' natural orbitals, out of 1 for each spin, with U = 2.4 eV on Ni: Ni, majority 1.00 × 4, 0.99 and minority 0.98, 0.96, 0.93, 0.14 × 2.", "The electrons with a U may settle in several states, and this is the lowest that a search found in this cell.", "It has no gap, as the valence and conduction bands overlap, by at least 0.11 eV.", "The crystal comes out as a metal with its U, which suits insulators: a U favours moments, and an order of charges or orbitals that would open a gap can be missed."]}, "run_times": {"relaxation_and_ground_state": ["The learned potential PET-OMat, first guess at the structure, which DFT may not use (13 atoms): 12 s on 4 vCPUs (AMD EPYC).", "r²SCAN+U single point, 12 runs (13 atoms): from 16 s (192 k-points, light settings) to 79 s (60 k-points, spin-polarised) on 4 vCPUs (Intel Xeon), summing to 5.5 min.", "r²SCAN+U single point, 34 runs (spin-polarised): from 4 s (13 atoms, 192 k-points, light settings) to 94 s (26 atoms, 360 k-points) on 16 vCPUs, summing to 16 min.", "r²SCAN+U search for the lowest filling of the orbitals, 5 runs (spin-polarised, light settings): from 10 s (13 atoms, 18 k-points) to 3.4 min (26 atoms, 10 k-points) on 4 vCPUs, summing to 6.3 min.", "r²SCAN+U relaxation, 11 runs: from 13 s (13 atoms, 120 k-points, spin-polarised, 5 steps) to 1.8 min (26 atoms, 80 k-points, spin-polarised, 13 steps) on 16 vCPUs (Intel Xeon), summing to 9.1 min.", "r²SCAN+U single point with band energies, 4 runs (13 atoms, 672 k-points, spin-polarised): from 22 s (bands at 19 k-points) to 51 s (bands at 447 k-points) on 16 vCPUs (Intel Xeon), summing to 2.5 min.", "Together these used 8.1 vCPU-hours."]}}